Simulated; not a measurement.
{"formula": "C5H11F3N2", "space_group": "P-1", "property": "relaxed structure and formation energy", "method": {"name": "r²SCAN+rVV10", "program": "dft", "known_error": "On molecular and organic crystals with hydrogen in our tests, none with a Hubbard U, it put 14 formation energies 0.1 eV per atom below their measured enthalpies, and made volumes 5% too small, on average. Its competing phases and elements may have used any of our builds. Put on one zero, their energies agreed within 0.13 meV per atom in nine of ten, but about one magnetic run in fifty ended in another state."}, "notes": ["The hull is built from a list of measured and predicted phases of these elements, in the same method. Most of those were relaxed by a learned potential and then loosely by DFT, which in a few left the potential's cell as it was.", "The formation energy leaves out zero-point energy, which matters with so much hydrogen.", "The cohesive energy is relative to free atoms, and not to free molecules.", "An organic compound can lie far above the hull and still keep, since its bonds change only over high barriers.", "The groups are judged by their atoms' distances, and leave out bonds to metals.", "A label such as C1 counts that element's sites, in the structure's order.", "The formation energy is relative to graphite, H₂ molecules, N₂ molecules and F₂ molecules.", "In a crystal of molecules, the gap in r²SCAN+rVV10 was typically 35 to 45% narrower than by G₀W₀ in our tests."], "caution": "Some of these results are doubtful; see the notes after them.", "values": {"formation_energy_eV_per_atom": -0.57, "energy_above_hull_meV_per_atom": 186, "cohesive_energy_eV_per_atom": 4.21, "band_gap_eV": 4.94, "gap_is_direct": true, "least_direct_gap_eV": 4.94, "density_g_per_cm3": 1.5, "volume_Å3_per_atom": 8.23, "magnetic_order": "none", "covalent_groups_of_non_metals_per_formula_unit": {"C5H9N2": 1, "FH": 2}, "dimensions_of_bonding": 0, "is_polar": false, "nearest_neighbours_Å": {"H–F": 1.0, "C–H": 1.08, "C–N": 1.33}, "neighbours": {"C1 and C5": "3 H at 1.09 Å and 1 N at 1.46 Å", "C2": "1 H at 1.08 Å and 2 N at 1.33 and 1.34 Å (N–C–N 108°)", "C3 and C4": "1 H at 1.08 Å, 1 C at 1.36 Å and 1 N at 1.38 Å (C–C–N 107°)", "H1, H3, H4, H5, H6, H7, H8, H9 and H10": "1 C at 1.08 to 1.09 Å", "H2": "2 F at 1.01 and 1.33 Å (174° apart)", "H11": "1 F at 1.00 Å, facing 1 F at 1.34 Å (F–H···F 177°)", "N1 and N2": "3 C at 1.33 to 1.46 Å", "F1 and F3": "1 H at 1.00 to 1.01 Å", "F2": "2 H at 1.33 and 1.34 Å (130° apart)"}, "lowest_mixture_of_other_formulas": [{"formula": "NH4HF2", "space_group": "Pmna", "share_of_atoms": 0.381, "formation_energy_eV_per_atom": -1.183, "structure_is_from": "the Materials Project"}, {"formula": "NH4F", "space_group": "P-43m", "share_of_atoms": 0.286, "formation_energy_eV_per_atom": -0.962, "structure_is_from": "our own calculations"}, {"formula": "C", "share_of_atoms": 0.214}, {"formula": "CH4", "space_group": "I-43m", "share_of_atoms": 0.119, "formation_energy_eV_per_atom": -0.258, "structure_is_from": "the Materials Project"}], "energy_above_that_mixture_meV_per_atom": 186}, "measured": ["Measured at 100 K: a = 7.357 Å, b = 8.151 Å, c = 8.155 Å, α = 99.00°, β = 114.27° and γ = 114.29° (Enomoto et al., The Journal of Physical Chemistry C, 2011; COD 1501674). The relaxed volume is 7.6% smaller. In the measured cell, the relaxed fractional coordinates put the farthest atom 0.66 Å from its measured place.", "Measured: volume 8.90 Å³/atom (100 K, diffraction)."], "structure": {"cell": {"a": 6.925, "b": 8, "c": 8.05, "alpha": 101.41, "beta": 112.71, "gamma": 112.95}, "sites": [["C", "2i", 0.0025, 0.1189, 0.2251], ["C", "2i", 0.1731, 0.3738, 0.5547], ["C", "2i", 0.2358, 0.4914, 0.3426], ["C", "2i", 0.3472, 0.6488, 0.5162], ["C", "2i", 0.404, 0.6894, 0.8531], ["H", "2i", 0.0971, 0.9812, 0.7258], ["H", "2i", 0.1064, 0.7721, 0.1538], ["H", "2i", 0.1209, 0.8932, 0.917], ["H", "2i", 0.1362, 0.0843, 0.2155], ["H", "2i", 0.1106, 0.2735, 0.6188], ["H", "2i", 0.2184, 0.483, 0.2017], ["H", "2i", 0.2745, 0.6173, 0.8967], ["H", "2i", 0.4348, 0.8371, 0.869], ["H", "2i", 0.4512, 0.8068, 0.5593], ["H", "2i", 0.4229, 0.2992, 0.0558], ["H", "2i", 0.457, 0.0884, 0.6746], ["N", "2i", 0.129, 0.3221, 0.3703], ["N", "2i", 0.3055, 0.5722, 0.6458], ["F", "2i", 0.0713, 0.311, 0.8877], ["F", "2i", 0.331, 0.8817, 0.1903], ["F", "2i", 0.2933, 0.0579, 0.5722]], "relaxed_in": "r²SCAN+rVV10", "before_relaxation": {"source": "a measured one from the Crystallography Open Database", "space_group": "P-1", "cell": {"a": 7.357, "b": 8.151, "c": 8.155, "alpha": 99, "beta": 114.27, "gamma": 114.29}, "sites": [["C", "2i", 0.0311, 0.1359, 0.2568], ["C", "2i", 0.1952, 0.391, 0.576], ["C", "2i", 0.2375, 0.4948, 0.3528], ["C", "2i", 0.3399, 0.6496, 0.5187], ["C", "2i", 0.407, 0.6999, 0.863], ["H", "2i", 0.0556, 0.9536, 0.702], ["H", "2i", 0.067, 0.77, 0.133], ["H", "2i", 0.0744, 0.8807, 0.8718], ["H", "2i", 0.1465, 0.1102, 0.2548], ["H", "2i", 0.1527, 0.3075, 0.6367], ["H", "2i", 0.2307, 0.498, 0.237], ["H", "2i", 0.3052, 0.6291, 0.9044], ["H", "2i", 0.4163, 0.8224, 0.8729], ["H", "2i", 0.4171, 0.7802, 0.5364], ["H", "2i", 0.4392, 0.2762, 0.0552], ["H", "2i", 0.489, 0.1, 0.717], ["N", "2i", 0.1467, 0.3339, 0.3914], ["N", "2i", 0.3119, 0.5834, 0.6572], ["F", "2i", 0.0852, 0.3075, 0.8958], ["F", "2i", 0.3012, 0.8939, 0.2006], ["F", "2i", 0.3627, 0.1233, 0.6631]]}}, "notes_on_the_results": {"notes": ["DFT reaches this structure both by itself and after a learned potential has taken the relaxation's first steps. No distortion of lower symmetry was looked for, except any that an order of spins or orbitals brings, so the crystal may be unstable against one.", "The crystal's relaxation moved far from the starting structure.", "Its volume ends 8% smaller than in the measured structure from which it began. The calculation leaves out thermal and zero-point expansion.", "The strongest bonds, judged by their lengths, form separate C₅H₉N₂, HF₂ and HF groups, and the shortest contact between those is H–F at 1.34 Å. Between atoms other than H it is F–F at 2.34 Å.", "The NH₄F in the mixture lies 11 meV per atom below a measured form, which is in space group P6_3mc (COD 2107259).", "No moments survive from a start with parallel spins.", "The band gap is direct, at the zone-boundary point k = (0, 0.5, 0). The valence bands are as high at the zone-boundary point k = (0, 0.5, −0.5), to within 0.01 eV. Here k is in the reciprocal axes of the conventional cell."]}, "run_times": {"relaxation_and_ground_state": ["The learned potential PET-MAD, first guess at the structure, which DFT may not use (42 atoms): 34 s on 4 vCPUs (AMD EPYC).", "r²SCAN+rVV10 single point, 2 runs (42 atoms, spin-polarised): 6 s (36 k-points) and 15 s (3×3×3 k-mesh) on 16 vCPUs.", "r²SCAN+rVV10 relaxation, 4 runs (42 atoms): from 9 s (36 k-points, 2 steps) to 40 s (36 k-points, 18 steps) on 16 vCPUs (Intel Xeon), summing to 1.8 min.", "r²SCAN+rVV10 single point with band energies, 3 runs (42 atoms, 36 k-points): from 18 s (bands at 45 k-points) to 21 s (bands at 125 k-points) on 16 vCPUs (Intel Xeon), summing to 59 s.", "Together these used 52 vCPU-minutes."]}}